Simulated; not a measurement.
{"formula": "Mg3TeO6", "space_group": "P2_1/c", "property": "spin–orbit splittings at the band edges", "method": {"name": "r²SCAN with spin–orbit coupling", "program": "dft", "known_error": "In our tests on 11 semiconductors with no atom heavier than tellurium, r²SCAN's split-off energies were typically 5% under the measured ones (in Carrier and Wei, arXiv:cond-mat/0403409), while its gaps are usually too narrow, and its spin splittings have had only one test against measurement (Sakano et al., arXiv:1205.3005)."}, "notes": ["The bands, and so the gap, were made self-consistent with spin–orbit coupling, with no atom moved.", "The crystal has an inversion, which with time reversal keeps every level twofold, so no band's spins are split.", "Coordinates of k are in the reciprocal axes of the conventional cell.", "The remaining notes are on the crystal's structure and ground state.", "The gap in r²SCAN is typically 20 to 30% too narrow, by our tests."], "caution": "The crystal's structure or ground state is in some doubt; see the notes after the results.", "structure": {"cell": {"a": 5.126, "b": 5.285, "c": 9.14, "beta": 123.32}, "sites": [["Mg", "2a", 0, 0, 0], ["Mg", "4e", 0.2193, 0.0486, 0.7295], ["Te", "2d", 0.5, 0, 0.5], ["O", "4e", 0.1376, 0.1789, 0.4511], ["O", "4e", 0.2374, 0.7037, 0.4102], ["O", "4e", 0.4008, 0.0849, 0.2689]], "relaxed_in": "r²SCAN", "starting_structure": "a calculated one from the Open Quantum Materials Database"}, "values": {"r²SCAN_gap_without_the_coupling_eV": 4.05, "r²SCAN_gap_with_the_coupling_eV": 4.06, "valence_top_at": "near k = (0.31, 0.01, −0.14)", "conduction_bottom_at": "Γ", "valence_spin_splitting_meV": 0, "valence_spin_splitting_coefficient_α_eV_Å": 0, "conduction_spin_splitting_meV": 0, "conduction_spin_splitting_coefficient_α_eV_Å": 0}, "ground_state": {"method": "r²SCAN", "program": "dft", "energy_above_hull_meV_per_atom": 49, "magnetic_order": "none"}, "notes_on_the_results": {"notes": ["Without the coupling, neither edge is a threefold level that lies clear of the other bands, so no split-off energy is given.", "The remaining notes are on the crystal's structure and ground state.", "The crystal lies 49 meV per atom above another structure of this formula, one from the Materials Project in space group R-3."]}, "run_times": {"this_property": ["r²SCAN+SOC single point with band energies (20 atoms, 54 k-points, with a search for the band edges over many further k-points): 18 s on 16 vCPUs (Intel Xeon)."]}}